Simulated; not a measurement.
{"material": "amorphous Hf₅₅Si₃₄Al₁₁ oxide", "nominal_atomic_percent": {"Al": 3.74, "Hf": 18.68, "O": 66.04, "Si": 11.54}, "how_its_cells_were_made": "The learned potential PET-MAD-S 1.6 cooled 6 melts of about 102 atoms (starting temperature 3900 to 4500 K) at 86 to 98 K/ps, with its pressure corrected to DFT's, to 45% of their starting temperature, and then to 300 K in a few ps. VASP, in r²SCAN+rVV10 without spin, then relaxed each glass's atoms and volume at 0 K. Springs kept the hot anions from pairing. So fast a quench leaves more disorder than a real glass has, and the composition may really crystallise or unmix.", "cell": "Number 3 of 6. One cell's values scatter about the glass's.", "atoms_in_the_cell": {"Al": 4, "Hf": 19, "O": 68, "Si": 12}, "structure": {"method": "A learned potential's quench, last relaxed in r²SCAN+rVV10 by our DFT code.", "cubic_cell_side_angstrom": 10.706, "positions_angstrom": {"Al": [[3.49, 0.93, 1.8], [0.91, 2.37, 1.83], [5.47, 10.22, 10.07], [8.9, 4.41, 2.01]], "Hf": [[1.03, 9.5, 3.12], [4.51, 2.96, 4.13], [2.95, 5.91, 7.48], [5.92, 10.65, 2.99], [0.52, 4.94, 10.6], [6.04, 6.3, 4.99], [10.33, 8.25, 0.12], [5.68, 3.93, 7.18], [5.75, 7.47, 8.01], [0.79, 6.03, 3.03], [7.7, 9.63, 5.55], [1.78, 9.77, 9.16], [8.58, 10.66, 8.68], [2.95, 2.82, 9.72], [0.02, 8.48, 6.11], [3.59, 8.72, 0.99], [8.28, 4.95, 9.17], [9.11, 4.94, 6.06], [8.28, 7.51, 3.17]], "O": [[3.95, 6.78, 1.07], [9.21, 9.73, 7.0], [7.06, 6.79, 9.55], [3.04, 9.19, 4.91], [0.89, 3.16, 9.67], [1.76, 9.66, 7.1], [4.96, 0.19, 1.13], [7.26, 5.28, 7.34], [3.83, 8.03, 7.22], [6.58, 8.0, 6.2], [4.91, 5.82, 6.85], [4.16, 10.62, 7.0], [6.07, 9.25, 8.66], [9.22, 4.36, 0.25], [0.6, 6.59, 1.09], [4.14, 6.52, 9.2], [2.43, 10.27, 1.9], [5.12, 2.14, 6.18], [1.69, 8.58, 0.09], [9.73, 6.79, 7.0], [0.72, 4.14, 1.92], [9.57, 5.89, 2.81], [2.57, 3.48, 4.21], [2.79, 4.67, 10.67], [5.41, 4.83, 0.08], [2.16, 4.29, 6.6], [6.85, 3.24, 8.89], [8.49, 9.01, 9.93], [5.78, 10.43, 5.05], [2.4, 7.87, 2.74], [9.62, 4.38, 7.94], [10.58, 10.4, 9.79], [9.07, 3.03, 3.05], [8.12, 3.26, 5.54], [0.31, 8.29, 8.68], [8.36, 7.46, 1.07], [1.37, 7.01, 6.84], [0.71, 1.2, 3.19], [9.06, 1.01, 4.68], [9.87, 6.38, 9.58], [7.53, 9.6, 3.38], [7.22, 4.84, 2.07], [0.6, 2.27, 5.61], [3.99, 3.91, 8.32], [0.63, 7.67, 4.29], [9.58, 1.64, 8.79], [8.04, 6.04, 4.8], [10.26, 9.05, 1.99], [6.57, 2.67, 0.77], [9.08, 8.4, 4.86], [0.42, 10.27, 4.97], [5.65, 4.31, 5.09], [6.97, 0.66, 9.89], [4.74, 1.72, 9.69], [6.71, 1.83, 3.67], [2.59, 2.2, 1.07], [6.03, 8.78, 0.44], [4.16, 1.13, 3.41], [7.0, 0.42, 7.07], [0.25, 4.77, 4.85], [4.04, 6.75, 4.53], [4.62, 8.99, 2.9], [10.57, 1.66, 0.68], [4.79, 3.79, 2.4], [1.8, 1.09, 9.26], [1.39, 5.78, 8.89], [6.4, 7.19, 3.29], [3.74, 9.71, 9.88]], "Si": [[7.36, 8.01, 10.62], [0.0, 1.1, 4.65], [6.01, 4.08, 1.41], [8.16, 2.36, 4.2], [0.18, 1.53, 9.81], [0.2, 6.72, 8.19], [1.42, 3.69, 5.34], [4.05, 5.71, 10.62], [6.29, 2.14, 9.98], [3.25, 9.36, 6.52], [3.63, 8.09, 3.82], [5.51, 0.59, 6.42]]}}, "density": {"method": "The volume that VASP's r²SCAN+rVV10 gave after the learned potential's quench.", "known_error": "It was 4% from the measured density (root mean square) in 45 oxide glasses and dense films.", "g_per_cm3": 6.66}, "thermal_conductivity": {"method": "Calculated by the harmonic theory of Allen and Feldman, in r²SCAN+rVV10 without spin, by our plane-wave PAW DFT code. That relaxed the cell's atoms again at its volume, to 0.003 eV/Å, and found its force constants by perturbation theory, at 500 eV and Γ. They were interpolated to 4×4×4 wavevectors, with the long-ranged forces of the Born charges. A mode's diffusivity sums its couplings to the others by the heat flux, and we gave that sum's delta function a Gaussian's standard deviation of 1.3 meV, which is four spacings of the lower half of the modes. The modes have Bose–Einstein statistics, and the structure is frozen at every temperature. Anharmonicity, the long free paths of sound waves, any electrons' heat and a film's interfaces are left out.", "known_error": "It usually reads low, and it failed its check on films. For about 55 bulk oxide glasses at room temperature, it gave a median 0.8 of the measured value, and 0.65 to 1.1 for eight in ten. About a quarter of those were measured as diffusivities, which we multiplied by our own heat capacities. For 19 oxide and nitride films the median was 0.8 too, but that range was 0.5 to 1.6, and it predicted the changes between one laboratory's films no better than assuming none. In–Zn and In–Ga–Zn oxides read 0.45 to 0.75, and no oxide of Hf or Zr could be checked. Other temperatures are nearly unchecked, and the cold values can be much lower still, as Si₃N₄'s was at 100 K.", "at_300_k_w_per_m_k": 0.712, "along_x_y_and_z_at_300_k_w_per_m_k": [0.746, 0.698, 0.691], "by_temperature_w_per_m_k": {"100 K": 0.33, "150 K": 0.465, "200 K": 0.571, "250 K": 0.651, "300 K": 0.712, "400 K": 0.793, "500 K": 0.842, "600 K": 0.873}}, "dielectric_response": {"method": "Perturbation theory in r²SCAN+rVV10 by our DFT code, on a shifted 2×2×2 mesh, with the ions' part from the harmonic modes at Γ. One soft mode can dominate that part in a cell.", "known_error": "These weren't themselves checked against measurements. In 356 oxide cells both constants were a median 2% above those of a method in VASP, whose static constant erred by about 25% against measured oxides. That one was 1.6 to 1.8 times too high for five of nine films with much La or Zr, and only 0.4 to 0.6 of the four highest measured constants, those of Nb₂O₅, SrTa₂O₆, LaLuO₃ and a bismuth borate.", "electronic_dielectric_constant": 3.55, "static_dielectric_constant": 13.2, "mean_born_charges_e": {"Al": 3.02, "Hf": 4.79, "O": -2.13, "Si": 3.48}}, "run_times": ["r²SCAN+rVV10 relaxation, perturbation theory with a field and Allen–Feldman sums in our DFT code (103 atoms): 666 s on 16 vCPUs (AMD EPYC)."]}